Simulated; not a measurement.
{"formula": "Hf3ZrN4", "space_group": "P6_3/mmc", "property": "surface energy and work function", "of": {"face": "(1 0 -1 1)", "terminations": ["N (out of HfN2), with Hf (out of HfN2) at 1.07 Å, Zr (out of ZrN) at 1.64 Å, N (out of ZrN) at 2.16 Å, N at 2.37 Å, N (out of HfN2) at 2.74 Å, Hf at 3.12 Å, Hf at 3.24 Å, HfN (out of HfN2) at 3.85 Å, ZrN at 4.36 Å, Hf at 4.62 Å, N (out of ZrN) at 4.90 Å and N at 5.12 Å beneath it as cut", "Zr (out of ZrN), with N at 0.73 Å, N (out of HfN2) at 1.10 Å, Hf at 1.48 Å, HfN (out of HfN2) at 2.20 Å, Zr (out of ZrN) at 2.74 Å, Hf at 2.97 Å, N (out of ZrN) at 3.26 Å, N at 3.47 Å, 2 N (out of HfN2) at 3.78 Å, Hf at 4.22 Å, Hf at 4.34 Å, Hf at 4.46 Å, HfN (out of HfN2) at 4.95 Å and N at 5.21 Å beneath it as cut"]}, "method": {"name": "r²SCAN on a slab", "program": "dft", "known_error": "In our r²SCAN tests, work functions were 0.2 eV too low on average and up to 0.7 (37 faces of 16 crystals), and five elements' mean surface energies within 21% of measurement; compounds' are untested."}, "notes": ["The surface stress is rough: in our test on one face of a metal, it went from 0.8 to 1.9 N/m with the mesh and the thickness.", "The cut isn't flat, but goes round some atoms.", "The cut breaks 29.2 Hf–Hf (3.19 to 3.21 Å), 17.5 Hf–N (2.23 to 2.28 Å), 10.2 Hf–Zr (3.26 Å), 7.3 Zr–N (2.34 Å) and 5.8 Zr–Zr (3.19 Å) bonds per nm², for the two new faces together.", "The slab's two sides differ, so its energy and stress are their means, and any pair of numbers is in the order of the terminations.", "The slab is bare and stoichiometric. A learned potential (PET-OMat) chose its cut and starting positions, from which r²SCAN relaxed it, with its middle held. A reconstruction may have been missed, and no other thickness was tried.", "The values leave out spin–orbit coupling."], "values": {"mean_surface_energy_J_per_m2": 2.23, "work_function_eV": [2.85, 2.82], "mean_tensile_surface_stress_averaged_over_directions_N_per_m": 4.1, "outer_atoms_move_out_from_slab_middle_A": [{"N": -0.36}, {"Zr": -0.24}]}, "structure": {"cell": {"a": 3.194, "c": 21.244}, "sites": [["Hf", "2a", 0, 0, 0], ["Hf", "4f", "1/3", "2/3", 0.6236], ["Zr", "2c", "1/3", "2/3", 0.25], ["N", "4e", 0, 0, 0.1822], ["N", "4f", "1/3", "2/3", 0.063]], "relaxed_in": "r²SCAN", "starting_structure": "a calculated one from the Alexandria database", "slab": {"atoms": 64, "thickness_A": 11.0, "surface_cell": {"a": 3.19, "b": 21.48, "gamma": 85.7}}}, "ground_state": {"method": "r²SCAN", "program": "dft", "energy_above_hull_meV_per_atom": 30, "magnetic_order": "none"}, "run_times": {"this_property": ["The learned potential PET-OMat, first guess at the structure, which DFT may not use (16 atoms): 7 s on 4 vCPUs (Intel Xeon).", "The learned potential PET-OMat, screening and relaxations of candidate slabs, 4 runs: from 28 s (at most 112 atoms, 1 face) to 94 s (at most 112 atoms, 10 faces) on 16 vCPUs (AMD EPYC), summing to 3.7 min.", "r²SCAN relaxation in a fixed cell, 2 runs (64 atoms, 24 k-points, cell with vacuum, 6 steps): 2.6 to 3.1 min each on 16 vCPUs (AMD EPYC).", "r²SCAN single point, 3 runs: from 1.9 min to 4.7 min (both of those: 16 atoms, 1,224 k-points) on 4 vCPUs, summing to 11 min.", "r²SCAN single point (64 atoms, 51 k-points, cell with vacuum): 5.7 min on 16 vCPUs (Intel Xeon).", "r²SCAN relaxation in a fixed cell (32 atoms, 84 k-points, cell with vacuum, 6 steps): 66 s on 16 vCPUs (Intel Xeon).", "r²SCAN single point, 2 runs (32 atoms): 49 s (170 k-points, cell with vacuum) and 85 s (680 k-points) on 16 vCPUs (Intel Xeon).", "Together these used 5.7 vCPU-hours.", "These runs were for 3 cuts of its faces together."]}}